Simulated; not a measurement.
{"formula": "AgGaTeSe", "space_group": "Cc", "property": "infrared spectrum", "method": {"name": "r²SCAN+rVV10, from the harmonic vibrations at Γ and the Born charges, with the response to a field in r²SCAN", "program": "dft", "known_error": "In our tests of r²SCAN on 200 measured infrared and Raman lines of 41 crystals, half of the frequencies were within 1.6% and nine in ten within 7%, soft ones worst, but no intensity was compared with a measurement."}, "notes": ["By symmetry, the optical modes are 10A′ + 11A″, seen in both Raman and infrared spectra.", "Only a few kinds of bond are examined in naming a mode's motion, so it may also stretch others.", "The lines are at their harmonic, transverse frequencies. Stability away from Γ wasn't calculated. Intensities are areas, averaged over directions and for a mole of the formula as it's written. A relative one has the largest as 100. Brackets give the direction of the field that is absorbed. Only the main shares of the kinetic energy are given.", "The values leave out spin–orbit coupling.", "The remaining notes are on the crystal's structure and ground state.", "r²SCAN+rVV10 puts Cu's and Ag's filled d levels too high, so such a compound's gap is typically 0.6 to 1.1 eV too narrow, and can close."], "values": {"infrared_active_lines": 21, "strongest_line_cm-1": 235, "its_intensity_km_per_mol": 167, "total_intensity_km_per_mol": 604, "highest_polar_longitudinal_frequency_cm-1": 255, "lines": [{"frequency_cm-1": 25, "symmetry": "A′ (⊥ b)", "relative_intensity": 0, "raman_active": true, "kinetic_energy": "Ag 60%, Te 21%, Se 15%"}, {"frequency_cm-1": 25, "symmetry": "A″ (∥ b)", "relative_intensity": 0, "raman_active": true, "kinetic_energy": "Ag 58%, Te 25%"}, {"frequency_cm-1": 54, "symmetry": "A′ (⊥ b)", "relative_intensity": 0, "raman_active": true, "kinetic_energy": "Ag 46%, Ga 26%, Te 16%"}, {"frequency_cm-1": 56, "symmetry": "A″ (∥ b)", "relative_intensity": 0, "raman_active": true, "kinetic_energy": "Ag 73%"}, {"frequency_cm-1": 73, "symmetry": "A′ (⊥ b)", "relative_intensity": 0, "raman_active": true, "kinetic_energy": "Ga 36%, Ag 25%, Te 21%"}, {"frequency_cm-1": 73, "symmetry": "A″ (∥ b)", "relative_intensity": 0, "raman_active": true, "kinetic_energy": "Ga 32%, Te 28%, Ag 27%"}, {"frequency_cm-1": 119, "symmetry": "A″ (∥ b)", "relative_intensity": 6, "raman_active": true, "kinetic_energy": "Ag 49%, Te 33%, Ga 15%"}, {"frequency_cm-1": 121, "symmetry": "A′ (⊥ b)", "relative_intensity": 7, "raman_active": true, "kinetic_energy": "Ag 51%, Te 28%, Ga 16%"}, {"frequency_cm-1": 133, "symmetry": "A′ (⊥ b)", "relative_intensity": 14, "raman_active": true, "kinetic_energy": "Te 59%, Ag 34%"}, {"frequency_cm-1": 134, "symmetry": "A″ (∥ b)", "relative_intensity": 2, "raman_active": true, "kinetic_energy": "Te 73%, Ag 20%"}, {"frequency_cm-1": 145, "symmetry": "A″ (∥ b)", "relative_intensity": 2, "raman_active": true, "kinetic_energy": "Se 36%, Ag 26%, Ga 26%"}, {"frequency_cm-1": 152, "symmetry": "A′ (⊥ b)", "relative_intensity": 0, "raman_active": true, "kinetic_energy": "Se 53%, Te 38%"}, {"frequency_cm-1": 155, "symmetry": "A″ (∥ b)", "relative_intensity": 6, "raman_active": true, "kinetic_energy": "Se 77%, Ag 18%"}, {"frequency_cm-1": 159, "symmetry": "A′ (⊥ b)", "relative_intensity": 26, "raman_active": true, "kinetic_energy": "Se 69%, Ag 28%"}, {"frequency_cm-1": 170, "symmetry": "A″ (∥ b)", "relative_intensity": 3, "raman_active": true, "kinetic_energy": "Te 51%, Se 37%"}, {"frequency_cm-1": 203, "symmetry": "A′ (⊥ b)", "relative_intensity": 61, "raman_active": true, "kinetic_energy": "Ga 57%, Te 42%"}, {"frequency_cm-1": 208, "symmetry": "A″ (∥ b)", "relative_intensity": 10, "raman_active": true, "kinetic_energy": "Ga 75%, Te 24%"}, {"frequency_cm-1": 224, "symmetry": "A″ (∥ b)", "relative_intensity": 71, "raman_active": true, "kinetic_energy": "Se 48%, Ga 46%", "motion": "stretches Ga–Se"}, {"frequency_cm-1": 224, "symmetry": "A′ (⊥ b)", "relative_intensity": 33, "raman_active": true, "kinetic_energy": "Ga 65%, Se 28%", "motion": "stretches Ga–Se"}, {"frequency_cm-1": 234, "symmetry": "A″ (∥ b)", "relative_intensity": 20, "raman_active": true, "kinetic_energy": "Ga 61%, Se 39%", "motion": "stretches Ga–Se"}, {"frequency_cm-1": 235, "symmetry": "A′ (⊥ b)", "relative_intensity": 100, "raman_active": true, "kinetic_energy": "Se 55%, Ga 45%", "motion": "stretches Ga–Se"}]}, "structure": {"cell": {"a": 8.706, "b": 8.704, "c": 7.113, "beta": 126.12}, "sites": [["Ag", "4a", 0, 0.135, 0], ["Ga", "4a", 0.0229, 0.3848, 0.4991], ["Te", "4a", 0.152, 0.1351, 0.7505], ["Se", "4a", 0.1268, 0.3899, 0.2485]], "relaxed_in": "r²SCAN+rVV10", "starting_structure": "a calculated one from the Open Quantum Materials Database"}, "ground_state": {"method": "r²SCAN+rVV10", "program": "dft", "energy_above_hull_meV_per_atom": 12, "magnetic_order": "none"}, "notes_on_the_results": {"notes": ["The Born charges, as means over directions and each element's atoms, are 1.15 for Ag, 2.68 for Ga, −1.62 for Te and −2.20 for Se. A line's dipole needn't follow from the mean Born charges, since their principal values run from −2.36 to −1.06 for Te and from −3.11 to −1.55 for Se."]}, "run_times": {"this_property": ["r²SCAN+rVV10 finite-difference Γ-point phonons with their ground state (8 atoms, 180 k-points): 3.2 min on 16 vCPUs (AMD EPYC).", "r²SCAN DFPT permittivity and Born charges with their ground state (8 atoms, 180 k-points, further k-points of its own for the field's response): 4.0 min on 16 vCPUs (AMD EPYC).", "Together these used 1.9 vCPU-hours."]}}